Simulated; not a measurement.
{"formula": "EuIn2Se2S2", "space_group": "Cccm", "property": "effective masses", "method": {"name": "r²SCAN+rVV10 without spin–orbit coupling or phonons, as the bare bands' conductivity masses, averaged over each edge's carriers at 300 K", "program": "The DFT code and BoltzTraP2 26.3.1", "known_error": "We have no test on magnets or on bands as narrow as its holes', whose masses depend strongly on the functional, and whose real carriers often hop as small polarons."}, "notes": ["A carrier's mass is the harmonic mean over directions.", "The distance to the next band is the least at one k-point, among the states within 0.1 eV of the edge.", "Spin–orbit coupling on its heavy atoms can change the masses markedly.", "The moments are held in their order, which a real crystal may have lost at 300 K. Another order, even of nearly the same energy, can halve or double a heavy mass.", "Values are capped at 50 mₑ. A heavier mass is only rough, and the interpolation's noise can make it far too light.", "r²SCAN+rVV10 puts europium's filled 4f states too high, so the holes here may be theirs where a real crystal's aren't.", "The remaining notes are on the crystal's structure and ground state.", "r²SCAN can make the volume of a compound of divalent Eu 5% too small.", "r²SCAN puts europium's filled 4f states too high, so the real gap may be much wider than r²SCAN's.", "r²SCAN+rVV10 can choose the wrong magnetic order, or give one to a crystal that really has none."], "caution": "Some of these results are doubtful; see the notes after them.", "values": {"electron_mass_mₑ": 0.38, "electron_masses_by_direction_mₑ": {"along a": 0.2, "along c": 0.56, "along b": 0.84}, "electron_density_of_states_mass_mₑ": 0.56, "effective_density_of_conduction_states_at_300_K_per_cm3": 1e+19, "distance_to_the_next_conduction_band_of_its_spin_eV": 0.0, "hole_mass_mₑ": "over 50", "hole_masses_by_direction_mₑ": {"along c": "over 50", "along b": "over 50", "along a": "over 50"}, "hole_density_of_states_mass_mₑ": 33, "effective_density_of_valence_states_at_300_K_per_cm3": 4.7e+21, "distance_to_the_next_valence_band_of_its_spin_eV": 0.0}, "structure": {"cell": {"a": 6.675, "b": 10.453, "c": 10.636}, "sites": [["Eu", "4a", 0, 0, 0.25], ["In", "8l", 0.0025, 0.2792, 0], ["Se", "8k", 0.25, 0.25, 0.3154], ["S", "8l", 0.2123, 0.0732, 0]], "relaxed_in": "r²SCAN+rVV10", "starting_structure": "a calculated one, made by putting other elements into a structure from the Materials Project or the Crystallography Open Database and relaxing it with the learned potential PET-OMat"}, "ground_state": {"method": "r²SCAN+rVV10", "program": "dft", "energy_above_hull_meV_per_atom": 10, "magnetic_order": "antiferromagnetic"}, "notes_on_the_results": {"notes": ["Holes: 130 mₑ along c, 180 along b and 260 along a, with a harmonic mean of 180. Their density-of-states mass, with all bands and valleys, is 32.7 mₑ. At the edge's own wavevector, the next band of its spin lies 0.04 eV lower. Among the states within 0.1 eV of the edge, that vertical distance falls to zero.", "The gap of these bands, 0.19 eV, is well under HSE06's, 1.75, so a light band's mass is probably too light.", "The magnetic cell is twice as large as the crystal's primitive cell. That folds the bands, so the next band can be the same one, brought from another wavevector."]}, "run_times": {"this_property": ["r²SCAN+rVV10 single point with band energies, 6 runs (28 atoms, 54 k-points, spin-polarised): from 39 s (bands at 20 k-points) to 8.3 min (bands at 320 k-points) on 16 vCPUs (Intel Xeon), summing to 29 min.", "BoltzTraP2, band interpolation and Boltzmann transport (28 atoms, 36 bands, 613 irreducible k-points): 13 s on 4 vCPUs (AMD EPYC).", "Together these used 7.7 vCPU-hours."]}}